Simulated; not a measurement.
{"formula": "AlF3", "space_group": "P4/mbm", "property": "relaxed structure and formation energy", "method": {"name": "r²SCAN", "program": "dft", "known_error": "On oxides and halides in our tests, it missed measured formation enthalpies by 0.07 eV per atom and volumes by 1% on average. Its competing phases and elements may have used any of our builds. Put on one zero, their energies agreed within 0.13 meV per atom in nine of ten, but about one magnetic run in fifty ended in another state."}, "notes": ["The hull is built from a list of measured and predicted phases of these elements, in the same method. Most of those were relaxed by a learned potential and then loosely by DFT, which in a few left the potential's cell as it was.", "A label such as Al1 counts that element's sites, in the structure's order.", "The formation energy is relative to fcc Al and F₂ molecules.", "The gap of a halide in r²SCAN is typically 25 to 35% too narrow, by our tests."], "caution": "Some of these results are doubtful; see the notes after them.", "values": {"formation_energy_eV_per_atom": -3.855, "energy_above_hull_meV_per_atom": 15, "cohesive_energy_eV_per_atom": 5.41, "band_gap_eV": 8.68, "gap_is_direct": false, "least_direct_gap_eV": 9.02, "density_g_per_cm3": 2.94, "volume_Å3_per_atom": 11.87, "magnetic_order": "none", "dimensions_of_bonding": 3, "is_polar": false, "nearest_neighbours_Å": {"Al–F": 1.78}, "neighbours": {"Al1 and Al2": "6 F at 1.78 to 1.83 Å [AlF₆ octahedron, angles 86 to 94°]", "F1, F3 and F5": "2 Al at 1.78 to 1.81 Å (179 to 180° apart)", "F2 and F4": "2 Al at 1.79 to 1.83 Å (147 to 151° apart)"}, "shortest_distances_of_other_pairs_Å": {"Al–Al": 3.47}, "lowest_mixture_of_other_formulas": [{"formula": "F2", "space_group": "C2/c", "share_of_atoms": 0.75, "formation_energy_eV_per_atom": -0.048, "structure_is_from": "the Materials Project"}, {"formula": "Al", "share_of_atoms": 0.25}], "energy_above_that_mixture_meV_per_atom": -3819}, "measured": ["Measured on AlF3 (R-3c): band gap 11.0 eV (approximate value).", "Measured on AlF3 (R-3c): cohesive energy 5.35 eV per atom (heats of formation).", "Measured on AlF3 (R-3c): cohesive energy 510 kcal/mol (298 K).", "Measured on AlF3 (R-3c): density 3.07 g/cm³ (288 to 298 K).", "Measured on AlF3 (trigonal, R-3c): density 3.1 g/cm³.", "Measured on AlF3 (R-3c): formation enthalpy -1490 kJ/mol (298 K).", "Measured on AlF3 (hexagonal, R-3c): formation enthalpy -1510.4 kJ/mol, or -3.9136 eV/atom (298 K).", "Measured on AlF3 (R-3c): formation enthalpy -1510 kJ/mol (298 K).", "Measured on AlF3 (R-3c): volume 10.92 Å³/atom (diffraction).", "Measured on AlF3 (R-3c): volume 10.90 Å³/atom (diffraction)."], "structure": {"cell": {"a": 11.488, "c": 3.597}, "sites": [["Al", "2c", 0, 0.5, 0.5], ["Al", "8j", 0.0759, 0.208, 0.5], ["F", "2d", 0, 0.5, 0], ["F", "4h", 0.2845, 0.7845, 0.5], ["F", "8i", 0.0773, 0.2085, 0], ["F", "8j", 0.0002, 0.3446, 0.5], ["F", "8j", 0.0671, 0.8588, 0.5]], "relaxed_in": "r²SCAN", "before_relaxation": {"source": "a calculated one from the Materials Project", "space_group": "P4/mbm", "cell": {"a": 11.473, "c": 3.59}, "sites": [["Al", "2c", 0, 0.5, 0.5], ["Al", "8j", 0.0758, 0.2079, 0.5], ["F", "2d", 0, 0.5, 0], ["F", "4h", 0.2847, 0.7847, 0.5], ["F", "8i", 0.077, 0.2084, 0], ["F", "8j", 0, 0.3445, 0.5], ["F", "8j", 0.067, 0.8589, 0.5]]}}, "notes_on_the_results": {"notes": ["A learned potential took the relaxation's first steps, and DFT finished it. Its relaxation looked for no distortion of lower symmetry, except any that an order of spins or orbitals brings. A separate calculation of its harmonic phonons, in the same method, gave an imaginary mode. That may mean that the crystal would distort at 0 K. These values are for the structure as given.", "Through its 6 F, each Al shares corners with 6 Al (Al–F–Al 147 to 180°).", "The crystal lies 15 meV per atom above another structure of this formula, a measured one (COD 1000467) in space group R-3c. That structure has a formation energy of −3.870 eV per atom and 10.8 Å³ per atom, and is listed with 8 atoms in its primitive cell. On its own mesh of k-points, that structure's gap is 9.1 eV in r²SCAN.", "No moments survive from a start with parallel spins.", "The band gap is indirect, from Z to Γ. The least direct gap lies at Γ."]}, "run_times": {"relaxation_and_ground_state": ["The learned potential PET-MAD, first guess at the structure, which DFT may not use (40 atoms): 19 s on 4 vCPUs (AMD EPYC).", "r²SCAN single point (40 atoms, 20 k-points, spin-polarised): 36 s on 4 vCPUs (Intel Xeon).", "r²SCAN single point (40 atoms, 108 k-points): 22 s on 16 vCPUs (Intel Xeon).", "r²SCAN relaxation (40 atoms, 20 k-points, 5 steps): 8 s on 16 vCPUs (AMD EPYC).", "r²SCAN single point with band energies (40 atoms, 20 k-points, bands at 39 k-points): 12 s on 16 vCPUs (AMD EPYC).", "r²SCAN single point with band energies (40 atoms, 20 k-points, bands at 6 k-points): 15 s on 4 vCPUs (AMD EPYC).", "Together these used 16 vCPU-minutes."]}}